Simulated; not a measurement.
{"reaction": "[GeF₂(OH)₂(H₂O)₂] + 2 H⁺ + 2 e⁻ ⇌ [GeF₂(H₂O)] + 3 H₂O", "what": "Reduction of Ge(IV) with 2 × fluoride, at a net charge of 0, to Ge(II), with a proton for each electron", "ligand": {"name": "fluoride", "as_a_neutral_molecule": "HF", "SMILES_without_its_movable_protons,_and_with_its_donors_numbered": "[F-:1]"}, "about": "An equilibrium in water at 25 °C and infinite dilution, of the sort that decides what wet etches, cleans and polishes dissolve and keep in solution. A complex here has one central atom, and is given in its lowest form found, with whatever number of bound waters that has. Ions and ligands are crossed to fill series, so many of these species would really precipitate, polymerise or react further, or form too slowly to be seen, and none of that is considered.", "series": ["Reduction of M(IV) with 2 × fluoride, at a net charge of 0, to M(II), with a proton for each electron", "Reduction of Ge(IV) with 2 × L, at a net charge of 0, to Ge(II), with a proton for each electron", "Reduction of Ge(IV) with n × fluoride, at a net charge of 0, to Ge(II), with a proton for each electron", "Reduction of Ge(IV) with 2 × fluoride, at a net charge of q, to Ge(II), with a proton for each electron"], "method": {"solvent": "There are two models of the water, both inside a continuum. The fuller one gives each solute 12 explicit outer waters, beyond any that are bound to its centre. The other has no outer waters. The continuum has no hydrogen bonds, and hydrates small or highly charged ions too weakly, so without outer waters a reaction that neutralises charge is often too favourable by many powers of ten.", "structures": "The learned potential OrbMol-v2, with a cheap continuum and corrections from DFT, searched the number of bound waters, the donors, the protons' places, the shape and the conformation. The lowest forms were then relaxed in B3LYP-D4 by PySCF, in C-PCM water with SMD's radii, with def2-SVP on H to F, def2-TZVP on heavier atoms (less the main groups' f functions), and diffuse functions on N, chalcogens and halogens. They were ranked by their free energy in ωB97M-V, the main method, less 8 kJ/mol for each bound water, which is our estimate of its gain from outer waters. The lowest was given outer waters, as were any close second and any likely form with one or two more bound waters, which may last only among outer ones. The lowest of those was then taken, by that method and the potential's vibrations, or by DFT's own where those were in doubt. It's used in every method. The model with no outer waters uses the form from which that cluster was begun, which needn't be its own lowest. Except under its clusters, a species is described below as it is with no outer waters.", "outer_waters": "The learned potential searched about 250 arrangements of the outer waters on that form, and B3LYP-D4 relaxed the whole of the likeliest cluster in which the solute keeps its protons and ligands. Its vibrations are from one-sided differences of DFT's forces, less the potential's estimate of their anharmonic error. A solute X has the chemical potential of X(H₂O)₁₂, less that of (H₂O)₁₂ at a twelfth of the liquid's concentration. One minimum so stands for the liquid's many arrangements. Bound waters may come off as it relaxes, which leaves more than 12 outer ones, and those further ones are subtracted at water's own chemical potential. The solute's conformation isn't searched again among the waters, so it may keep an inner hydrogen bond that they would really open. A free ligand, or an ion with only water's ligands, usually has the mean of two or three independent searches. Any CCSD(T) value with outer waters is ωB97M-V's, plus what CCSD(T) changes in the reaction without them, in which each proton is for this counted as H₃O⁺ less H₂O. There is none if a species has another form among the waters.", "free_energies": "All methods share the terms for nuclear motion: a rigid rotor with B3LYP-D4's unscaled harmonic vibrations, from differences of its forces, with Grimme's free-rotor entropy for modes under about 100 cm⁻¹. Small imaginary wavenumbers, which waters' nearly free turns often give, count as real. The terms include the spin's multiplicity and the symmetry number, which for a complex and its clusters is that of its donors on the nearest ideal polyhedron, halved if it's chiral and its ligand isn't. A linear complex has the whole molecule's, if that is larger. Other forms, conformers and orbital degeneracy aren't counted. Solutes are at 1 mol/L, and water is the pure liquid.", "energies": "Final energies are single points by PySCF, in the def2-TZVPD basis with density fitting, in SMD's continuum of water at 25 °C, with SMD18's radii for Br and I and at least 2 Å for each metal. Elements past Kr have def2's scalar-relativistic core potentials, and there is no other relativity, no spin–orbit coupling and no counterpoise correction. The second continuum is C-PCM, with 1.2 times the van der Waals radii (1.32 Å for H, and at least 2.4 Å for metals) and no surface tensions. The values in a vacuum are on the same structures. There most ions with two or more negative charges don't bind their last electrons, which only the basis holds in. CCSD(T) is a composite estimate of its basis limit in a vacuum, with ωB97M-V's solvation energy added: Hartree–Fock in quadruple zeta, MP2's correlation extrapolated from triple and quadruple zeta (both by PySCF), and Psi4's DLPNO-CCSD(T) less its local MP2 in triple zeta, with its normal cut-offs, but for a tight one on pairs and looser ones on triples. The bases are jun-cc-pV(n+d)Z for H, B to F and Al to Cl, cc-pwCVnZ for the d block, and aug-cc-pwCVnZ less its highest diffuse shell for the heavier p block, with core potentials from Cu on. The d block's outer cores and the heavier p block's d shells are correlated, and other cores are frozen. On 14 small reactions of ours, the local approximation was 0.014 eV (0.6% of their mean size) from canonical CCSD(T) on average, and at most 0.04 eV (3%), and bound every complex a little too weakly.", "water": "With outer waters, a water molecule's chemical potential is the step from (H₂O)₁₂ to (H₂O)₁₃, by the means of about 16 searches of each. Without them, it's that of one molecule in the continuum, at 55.34 mol/L.", "electrons": "The electron is at the standard hydrogen electrode, with H₂ gas at 1 bar calculated in the same method.", "properties": "Charges, spins and Wiberg's bond orders are of ωB97M-V's orbitals in SMD, in intrinsic atomic orbitals that are built on the free atoms' Hartree–Fock orbitals. The frontier levels are that calculation's too, where the lowest empty one is often a diffuse state, and the dipole is about the centre of mass.", "tests": "Of 464 species that were searched again with twice the starts, 13 came out over 14 kJ/mol lower with outer waters, which is 2.5 powers of ten in a constant, and 13 as much higher. The largest fall was 25 kJ/mol. Of 925 searches of outer waters on ions that had several, 1 ended over 25 kJ/mol above their middle one, or the lower of two. Such a stray is left out, but wouldn't be noticed in a complex with a ligand, which nearly always has only one. In 189 reactions with no outer waters, ωB97M-V/def2-QZVPPD was 2.9 kJ/mol from the main method on average (4.2% of their free energies' mean size). In 189 reactions with no outer waters, ωB97M-V by Psi4 was 0.9 kJ/mol from the main method on average (1.3% of their free energies' mean size).", "runs": "The runs below include those on rival forms, whose warnings needn't apply to the forms that are used."}, "results": [{"model": "with 12 outer waters", "equation": "[GeF₂(OH)₂(H₂O)₂] + 2 H⁺ + 2 e⁻ ⇌ [GeF₂(H₂O)] + 3 H₂O", "known_error": "Against 76 potentials that were measured, or follow from measured constants, ωB97M-V's values with 12 outer waters were 0.20 V off on average (34% of their mean size), with a mean error of +0.12. The other methods' average misses were: PBE0-D3(BJ) 0.19, r²SCAN-D4 0.31, CCSD(T) 0.08 (on 12). Between like-charged cases that differ only in the ion or the ligand, the 104 changes were off by 35% of their measured mean size, and 96% of the 83 of 0.2 V or more had the right sign. Within one oxidation state, the 46 changes were off by 14% of their measured mean size, and 100% of the 35 of 0.2 V or more had the right sign. The check of ωB97M-V, whose marks were 0.3 V, 50% and 85%, was passed. For the 4 with this case's charges, the mean error was +0.08. Too few have this ion or this ligand to give an error for those.", "scatter": "Independent searches of one solute's outer waters scatter by about 6 kJ/mol, which here is a standard deviation of about 0.04 in the value.", "standard potential against the hydrogen electrode, in V": {"ωB97M-V": -0.14, "PBE0-D3(BJ)": -0.05, "r²SCAN-D4": -0.25, "CCSD(T)": -0.02}, "agreement": "The 4 methods agree in sign, and span 0.23, or 164% of ωB97M-V's value. They share the structures and the model of the water, whose errors aren't in that spread."}, {"model": "with no outer waters", "equation": "[GeF₂(OH)₂(H₂O)₂] + 2 H⁺ + 2 e⁻ ⇌ [GeF₂(H₂O)] + 3 H₂O", "known_error": "Against 76 potentials that were measured, or follow from measured constants, ωB97M-V's values with no outer waters were 0.47 V off on average (83% of their mean size), with a mean error of +0.43. The other methods' average misses were: PBE0-D3(BJ) 0.36, r²SCAN-D4 0.27, LC-ωPBE-D3(BJ) 0.44, CCSD(T) 0.29 (on 12). Between like-charged cases that differ only in the ion or the ligand, the 104 changes were off by 29% of their measured mean size, and 99% of the 83 of 0.2 V or more had the right sign. Within one oxidation state, the 46 changes were off by 18% of their measured mean size, and 100% of the 35 of 0.2 V or more had the right sign. The check of ωB97M-V, whose marks were 0.3 V, 50% and 85%, was missed. For the 4 with this case's charges, the mean error was +0.25. Too few have this ion or this ligand to give an error for those.", "standard potential against the hydrogen electrode, in V": {"ωB97M-V": 0.06, "PBE0-D3(BJ)": 0.07, "r²SCAN-D4": -0.11, "LC-ωPBE-D3(BJ)": -0.02, "CCSD(T)": 0.18}, "agreement": "The 5 methods differ in sign, and span 0.29. They share the structures and the model of the water, whose errors aren't in that spread.", "in_another_continuum": {"ωB97M-V in C-PCM": 0.04}}], "change_per_unit_of_pH_V": -0.059, "free_energy's_parts_kJ_per_mol, with H₂ as the reductant": {"ωB97M-V energy in a vacuum": 47.3, "ωB97M-V SMD solvation": -15.5, "B3LYP-D4 nuclear motion, with spin and symmetry": -42.9, "total with no outer waters": -11.1, "ωB97M-V change to the model with outer waters": 38.1, "total with 12 outer waters": 26.9}, "species": [{"species": "[GeF₂(OH)₂(H₂O)₂]", "spin": "singlet", "coordination_number": 6, "shape": "octahedral", "opposite_each_other": ["F and H₂O", "F and H₂O", "OH and OH"], "bonds_to_the_centre": [{"donor": "F", "B3LYP-D4_lengths_Å": [1.814, 1.814], "ωB97M-V_bond_orders": [0.54, 0.54]}, {"donor": "OH", "B3LYP-D4_lengths_Å": [1.814, 1.814], "ωB97M-V_bond_orders": [0.7, 0.7]}, {"donor": "H₂O", "B3LYP-D4_lengths_Å": [2.102, 2.103], "ωB97M-V_bond_orders": [0.32, 0.32]}], "ωB97M-V_charges_e": {"Ge": 1.79, "F, on average": -0.62, "OH, on average": -0.49, "H₂O, on average": 0.22}, "most_positive_proton": {"on": "O", "ωB97M-V_charge_e": 0.445, "B3LYP-D4_bond_length_Å": 0.973}, "ωB97M-V_levels_eV": {"highest filled": -11.369, "lowest empty": 0.485}, "ωB97M-V_dipole_D": 11.53, "ωB97M-V_SMD_solvation_energy_kJ_per_mol": -153.7, "CCSD_T1_diagnostic": 0.0126, "B3LYP-D4_zero_point_energy_kJ_per_mol": 213.5, "symmetry_number": 2, "searched": {"relaxations by the learned potential": 264, "constitutions ranked by DFT": 10, "forms that DFT began to relax": 8}, "other_forms": [{"form": "[GeF₂(OH)₂(H₂O)]", "spin": "singlet", "shape": "trigonal bipyramidal", "donors": {"F": 2, "OH": 2, "H₂O": 1}, "free_energy_above_it_with_no_outer_waters_kJ_per_mol": {"ωB97M-V": -16.9, "PBE0-D3(BJ)": -21.7, "r²SCAN-D4": -14.3, "LC-ωPBE-D3(BJ)": -22.3}}, {"form": "[GeF₂(OH)₂]", "spin": "singlet", "shape": "tetrahedral", "donors": {"F": 2, "OH": 2}, "free_energy_above_it_with_no_outer_waters_kJ_per_mol": {"ωB97M-V": -13.9, "PBE0-D3(BJ)": -23.0, "r²SCAN-D4": -7.5, "LC-ωPBE-D3(BJ)": -23.7}}], "B3LYP-D4_harmonic_wavenumbers_cm⁻¹": "71 137 147 157 172 187 207 235 235 243 258 281 289 316 322 484 509 551 555 609 673 687 716 953 955 1558 1559 3719 3723 3792 3793 3798 3799", "B3LYP-D4_atoms_Å": "Ge 0.000 0.000 0.000; F 0.840 -0.771 -1.411; F -0.899 -1.501 0.481; O -1.329 0.740 -0.989; O 1.343 -0.226 1.199; O -0.995 1.029 1.540; O 1.068 1.769 -0.391; H -1.230 0.465 -1.913; H 1.226 -1.075 1.653; H -1.574 1.753 1.243; H -0.403 1.400 2.217; H 1.690 2.034 0.309; H 0.507 2.542 -0.578", "forms_compared_with_outer_waters": {"about": "Each is from its own search, and as DFT left it. Their free energies are by ωB97M-V and the learned potential's vibrations, and are unsure by about 10 kJ/mol. ", "forms": [{"form": "[GeF₂(OH)₂(H₂O)₂]", "spin": "singlet", "shape": "octahedral", "donors": {"F": 2, "OH": 2, "H₂O": 2}, "free_energy_kJ_per_mol": 0}, {"form": "[GeF₂(OH)₂(H₂O)]", "spin": "singlet", "shape": "trigonal bipyramidal", "donors": {"F": 2, "OH": 2, "H₂O": 1}, "free_energy_kJ_per_mol": 10}]}, "its_clusters_with_outer_waters": [{"hydrogen_bonds_given_to_the_outer_waters": 5, "hydrogen_bonds_taken_from_them": 5, "ωB97M-V_charge_on_them_e": 0.15, "B3LYP-D4_bonds_to_the_centre_Å": {"F": [1.856, 1.856], "OH": [1.834, 1.841], "H₂O": [1.963, 1.979]}, "ωB97M-V_chemical_potential_less_that_with_no_outer_waters_kJ_per_mol": -16.5}], "the_first_cluster's_B3LYP-D4_atoms_Å": "Ge 0.000 0.000 0.000; F 0.781 -0.993 -1.360; F -0.942 -1.497 0.565; O -1.362 0.515 -1.115; O 1.367 -0.371 1.177; O -0.857 1.062 1.411; O 1.076 1.566 -0.551; H -1.409 -0.094 -1.867; H 1.525 -1.336 1.249; H -1.534 1.820 1.220; H -0.263 1.322 2.159; H 1.596 2.045 0.174; H 0.663 2.287 -1.106; O 2.612 -2.892 1.083; H 2.891 -3.315 1.909; H 3.356 -2.311 0.839; O -4.702 1.150 1.441; H -4.308 0.260 1.261; H -4.982 1.119 2.368; O -2.374 2.969 -1.682; H -2.067 2.038 -1.550; H -1.526 3.441 -1.826; O 1.168 5.190 0.285; H 1.816 5.894 0.134; H 1.673 4.456 0.712; O 3.291 -0.663 -2.331; H 3.324 0.140 -2.872; H 2.351 -0.747 -2.059; O 4.948 2.153 0.980; H 4.699 1.237 0.687; H 5.376 2.560 0.211; O 4.007 -0.312 0.332; H 3.894 -0.406 -0.643; H 3.082 -0.183 0.648; O 2.365 2.934 1.274; H 2.060 2.532 2.117; H 3.333 2.728 1.199; O 0.268 3.773 -1.830; H 0.613 4.396 -1.137; H 0.758 3.973 -2.643; O -3.640 -1.307 0.830; H -2.662 -1.368 0.755; H -3.886 -1.990 1.472; O -2.612 2.864 1.041; H -2.600 3.039 0.066; H -3.421 2.314 1.194; O 1.173 1.371 3.186; H 1.408 0.564 2.661; H 1.183 1.119 4.121"}, {"species": "[GeF₂(H₂O)]", "spin": "singlet", "coordination_number": 3, "shape": "trigonal pyramidal", "bonds_to_the_centre": [{"donor": "F", "B3LYP-D4_lengths_Å": [1.841, 1.845], "ωB97M-V_bond_orders": [0.62, 0.62]}, {"donor": "H₂O", "B3LYP-D4_lengths_Å": [2.155], "ωB97M-V_bond_orders": [0.39]}], "ωB97M-V_charges_e": {"Ge": 1.04, "F, on average": -0.63, "H₂O": 0.22}, "most_positive_proton": {"on": "O", "ωB97M-V_charge_e": 0.444, "B3LYP-D4_bond_length_Å": 0.975}, "ωB97M-V_levels_eV": {"highest filled": -10.01, "lowest empty": 0.964}, "ωB97M-V_dipole_D": 6.65, "ωB97M-V_SMD_solvation_energy_kJ_per_mol": -76.7, "CCSD_T1_diagnostic": 0.0146, "B3LYP-D4_zero_point_energy_kJ_per_mol": 72.9, "symmetry_number": 1, "searched": {"relaxations by the learned potential": 132, "constitutions ranked by DFT": 5, "forms that DFT began to relax": 6}, "other_forms": [{"form": "[GeF₂(H₂O)₂]", "spin": "singlet", "shape": "seesaw", "donors": {"F": 2, "H₂O": 2}, "free_energy_above_it_with_no_outer_waters_kJ_per_mol": {"ωB97M-V": 14.3, "PBE0-D3(BJ)": 14.6, "r²SCAN-D4": 11.9, "LC-ωPBE-D3(BJ)": 18.5}}], "B3LYP-D4_harmonic_wavenumbers_cm⁻¹": "130 163 180 238 270 472 496 533 647 1577 3699 3778", "B3LYP-D4_atoms_Å": "Ge 0.000 0.000 0.000; F 0.504 -1.098 -1.389; F -0.333 1.420 -1.129; O -2.001 -0.739 -0.304; H -2.676 -0.337 0.272; H -2.342 -0.660 -1.215", "its_clusters_with_outer_waters": [{"hydrogen_bonds_given_to_the_outer_waters": 2, "hydrogen_bonds_taken_from_them": 3, "ωB97M-V_charge_on_them_e": 0.11, "B3LYP-D4_bonds_to_the_centre_Å": {"F": [1.87, 1.896], "H₂O": [1.985]}, "ωB97M-V_chemical_potential_less_that_with_no_outer_waters_kJ_per_mol": -5.5}], "the_first_cluster's_B3LYP-D4_atoms_Å": "Ge 0.000 0.000 0.000; F 0.655 -1.433 -1.006; F -0.208 1.040 -1.572; O -1.848 -0.702 -0.184; H -2.449 -0.684 0.649; H -2.437 -0.437 -0.971; O -1.428 0.115 -3.880; H -1.325 0.635 -4.712; H -0.882 0.555 -3.198; O -1.151 1.538 -6.224; H -1.958 2.023 -6.458; H -0.992 0.954 -6.982; O -4.044 2.430 -1.049; H -3.155 2.852 -1.109; H -3.919 1.548 -1.468; O -2.759 -3.994 -2.288; H -2.000 -3.430 -2.593; H -2.480 -4.352 -1.432; O -4.881 -2.367 -1.983; H -4.135 -3.017 -2.104; H -5.571 -2.632 -2.611; O -3.466 -0.056 -2.112; H -2.883 -0.018 -2.908; H -4.044 -0.854 -2.195; O -7.021 0.267 1.051; H -6.255 0.873 1.196; H -7.469 0.613 0.264; O -5.564 -2.081 0.720; H -6.161 -1.297 0.760; H -5.359 -2.200 -0.235; O -1.480 3.466 -1.321; H -1.132 3.899 -0.526; H -0.966 2.635 -1.397; O -0.690 -2.467 -3.167; H -0.992 -1.617 -3.560; H -0.171 -2.179 -2.388; O -3.464 -0.686 1.808; H -3.859 0.218 1.790; H -4.192 -1.265 1.461; O -4.724 1.745 1.450; H -4.708 2.514 2.039; H -4.441 2.074 0.549"}], "run_times": ["a search by a learned potential (OrbMol-v2, with a cheap continuum), with single points by B3LYP-D4 in C-PCM water in PySCF, 2 runs (3 to 13 atoms): 18 to 105 s each on 8 vCPUs (AMD EPYC).", "relaxation of the likeliest forms by B3LYP-D4 in C-PCM water, in PySCF, 2 runs (13 atoms): 73 to 201 s each on 8 vCPUs (AMD EPYC).", "a search by a learned potential (OrbMol-v2, with a cheap continuum), with single points and forces by B3LYP-D4 in C-PCM water in PySCF, 2 runs (9 to 13 atoms): 72 to 139 s each on 8 vCPUs (AMD EPYC, Intel Xeon).", "relaxation of the likeliest forms by B3LYP-D4 in C-PCM water, in PySCF, 2 runs (3 to 9 atoms): 17 to 274 s each on 4 vCPUs (AMD EPYC).", "vibrations by B3LYP-D4 in C-PCM water, in PySCF, 6 runs (2 to 10 atoms): 5 to 150 s each on 4 vCPUs (AMD EPYC).", "def2-TZVPD single points in PySCF, in four functionals in SMD water, and in ωB97M-V also in C-PCM and a vacuum, 12 runs (2 to 13 atoms): 5 to 210 s each on 4 vCPUs (AMD EPYC, Intel Xeon).", "vibrations by B3LYP-D4 in C-PCM water, in PySCF (13 atoms): 135 s on 16 vCPUs (Intel Xeon).", "a search of outer waters by a learned potential (OrbMol-v2, with a cheap continuum), 4 runs (42 to 49 atoms): 612 to 1,058 s each on 32 vCPUs (AMD EPYC).", "relaxation with outer waters by B3LYP-D4 in C-PCM water, in PySCF, 4 runs (42 to 49 atoms): 305 to 1,428 s each on 16 vCPUs (AMD EPYC, Intel Xeon).", "def2-TZVPD single points in PySCF, in three functionals in SMD water, 4 runs (42 to 49 atoms): 477 to 1,012 s each on 16 vCPUs (AMD EPYC, Intel Xeon).", "vibrations with outer waters by B3LYP-D4 in C-PCM water, in PySCF, 3 runs (42 to 49 atoms): 1,159 to 1,731 s each on 32 vCPUs (AMD EPYC).", "relaxation by B3LYP-D4 in C-PCM water, in PySCF (2 atoms): 17 s on 4 vCPUs (AMD EPYC)."]}